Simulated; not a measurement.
{"formula": "Hf2V4Zn3C3", "space_group": "C2/c", "property": "electric field gradients and quadrupole couplings", "method": {"name": "r²SCAN", "program": "dft", "known_error": "In our tests on 74 crystals, none a known magnet or with a U, 83 quadrupole couplings lay typically 10% from the measured ones, but small ones can be far off, and in four salts with nearly degenerate d orbitals Fe's Mössbauer splittings were mostly 1.6 to 3 times too large."}, "notes": ["The gradients are for atoms at rest. Vzz is the tensor's principal value of largest size. A coupling is the size of eQVzz/h, for the isotope's tabulated quadrupole moment Q (Stone, IAEA, INDC(NDS)-0833, 2021). A site's number counts its element's sites in the structure's order.", "Spin–orbit coupling is left out, which can move the gradients at and beside Hf. In our tests it moved some heavy elements' by next to nothing, and Bi's in Bi₂Se₃ by over half.", "The gradients are those of the magnetic state, whose order, uneven filling of the orbitals or slight distortion can give a site a gradient or an asymmetry that the structure's symmetry forbids. Where it makes a site's atoms differ, the largest is given. An NQR line leaves out the hyperfine field of that order, which would split it."], "caution": "The crystal's structure or ground state is in some doubt; see the notes after the results.", "structure": {"cell": {"a": 9.023, "b": 5.202, "c": 13.388, "beta": 103.2}, "sites": [["Hf", "8f", 0.0418, 0.0802, 0.8876], ["V", "8f", 0.1096, 0.4076, 0.0772], ["V", "8f", 0.2282, 0.4211, 0.4228], ["Zn", "4e", 0, 0.4336, 0.25], ["Zn", "8f", 0.2425, 0.1577, 0.2519], ["C", "4c", 0.25, 0.25, 0], ["C", "8f", 0.0851, 0.2553, 0.4999]], "relaxed_in": "r²SCAN", "starting_structure": "a calculated one from the Open Quantum Materials Database"}, "values": {"sites": {"Hf": {"Vzz_1e21_V_per_m2": 12.4, "asymmetry": 0.31, "isotope": "177Hf", "quadrupole_coupling_size_MHz": 1008, "highest_NQR_line_MHz": 214}, "V1": {"Vzz_1e21_V_per_m2": 2.11, "asymmetry": 0.57, "Vzz_axis": "at 51° to its shortest bond (to C)", "isotope": "51V", "quadrupole_coupling_size_MHz": 2.65, "highest_NQR_line_MHz": 0.548}, "V2": {"Vzz_1e21_V_per_m2": 2.27, "asymmetry": 0.48, "Vzz_axis": "at 49° to its shortest bond (to C)", "isotope": "51V", "quadrupole_coupling_size_MHz": 2.85, "highest_NQR_line_MHz": 0.596}, "Zn1": {"Vzz_1e21_V_per_m2": -4.84, "asymmetry": 0.38, "isotope": "67Zn", "quadrupole_coupling_size_MHz": 14.3, "highest_NQR_line_MHz": 4.17}, "Zn2": {"Vzz_1e21_V_per_m2": -5.13, "asymmetry": 0.41, "isotope": "67Zn", "quadrupole_coupling_size_MHz": 15.1, "highest_NQR_line_MHz": 4.4}, "C1": {"Vzz_1e21_V_per_m2": 1.03, "asymmetry": 0.14}, "C2": {"Vzz_1e21_V_per_m2": -0.58, "asymmetry": 0.56}}}, "ground_state": {"method": "r²SCAN", "program": "dft", "energy_above_hull_meV_per_atom": 0, "magnetic_order": "ferromagnetic", "kind_of_order_is_decided_in_this_method": false}, "notes_on_the_results": {"notes": ["By Löwdin's projections, V1's d orbitals hold 3.95 electrons, and dxy + dx²−y² − (dxz + dyz)/2 − dz² is +0.05, with z along the axis of Vzz; V2's d orbitals hold 3.95 electrons, and dxy + dx²−y² − (dxz + dyz)/2 − dz² is +0.06, with z along the axis of Vzz. These counts move charge from anions to cations, so they compare only between sites with like neighbours, and to about 0.03 electron. A positive imbalance makes Vzz more positive, but uneven p orbitals, which aren't counted, often outweigh it.", "At Hf, Zn1, Zn2, C1 and C2, a coarser mesh of k-points may change the gradient by up to a quarter, or by 0.04 × 10²¹ V/m² where it is small.", "The remaining notes are on the crystal's structure and ground state.", "The magnetic order is undecided, since the lowest states are too close to rank with confidence. DFT often gives a metal weak moments that the real one lacks, so this one's may not be real."]}, "run_times": {"this_property": ["r²SCAN single point with electric field gradients, 2 runs (24 atoms, spin-polarised): 4.3 min (676 k-points) and 4.5 min (300 k-points) on 16 vCPUs.", "r²SCAN single point (24 atoms, 300 k-points, spin-polarised): 1.8 min on 16 vCPUs (AMD EPYC).", "Together these used 2.8 vCPU-hours."]}}